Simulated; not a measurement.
{"formula": "Ra2YbTaO6", "space_group": "Fm-3m", "property": "relaxed structure and formation energy", "method": {"name": "r²SCAN", "program": "dft", "known_error": "On oxides and halides in our tests, it missed measured formation enthalpies by 0.07 eV per atom and volumes by 1% on average."}, "notes": ["A learned potential took the relaxation's first steps, and DFT finished it. No distortion of lower symmetry was looked for, except any that an order of spins or orbitals brings, so the crystal may be unstable against one.", "The values with spin–orbit coupling rest on a further run, with no atom moved and the spins started along c. All the others leave it out.", "The hull is built from a list of measured and predicted phases of these elements, in the same method. Most of those were relaxed by a learned potential and then loosely by DFT, which in a few left the potential's cell as it was.", "In our tests the cohesive energies of 22 transition metals missed by 0.4 eV per atom on average, and a compound carries its elements' errors in proportion.", "The formation energy is relative to bcc Ra, fcc Yb, bcc Ta and O₂ molecules.", "Nearly all the compounds of Ra from which the hull is built are copies of like elements' compounds, so a missing competing phase is likelier than usual.", "r²SCAN binds trivalent Yb too weakly, by about 0.6 eV for each Yb atom beyond its usual error, and divalent YbCl₂ by 0.4, in our tests against measurement. It also puts Yb's filled 4f levels too high, which narrows the gap of a compound of divalent Yb or closes it.", "Radium has no stable isotope, so this crystal is radioactive.", "Beside the open 4f shell of trivalent Ce, Eu or Yb, the gap in r²SCAN usually opens at the 4f levels, and was 4 to 8 times too narrow in our tests on five oxides.", "With spin–orbit coupling a gap in r²SCAN is usually too narrow, so it needn't be nearer the real one than the gap without.", "r²SCAN can choose the wrong magnetic order, or give one to a crystal that really has none."], "caution": "Some of these results are doubtful; see the notes after them.", "structure": {"cell": {"a": 8.484}, "sites": [["Ra", "8c", 0.25, 0.25, 0.25], ["Yb", "4a", 0, 0, 0], ["Ta", "4b", 0.5, 0.5, 0.5], ["O", "24e", 0.2635, 0, 0]], "relaxed_in": "r²SCAN", "before_relaxation": {"source": "a guess, made by putting other elements into another crystal's structure, with its cell estimated from like compounds, by learned potentials and a fit to DFT's volumes", "space_group": "Fm-3m", "cell": {"a": 8.502}, "sites": [["Ra", "8c", 0.25, 0.25, 0.25], ["Yb", "4a", 0, 0, 0], ["Ta", "4b", 0.5, 0.5, 0.5], ["O", "24e", 0.2622, 0, 0]]}}, "values": {"formation_energy_eV_per_atom": -3.311, "energy_above_hull_meV_per_atom": 0, "cohesive_energy_eV_per_atom": 6.31, "band_gap_eV": 0.8, "gap_is_direct": false, "least_direct_gap_eV": 0.99, "density_g_per_cm3": 9.81, "volume_Å3_per_atom": 15.27, "magnetic_order": "ferromagnetic", "kind_of_order_is_decided_in_this_method": false, "net_moment_μB_per_formula_unit": 1.0, "formation_energy_with_spin_orbit_eV_per_atom": -3.32, "band_gap_with_spin_orbit_eV": 0.64, "dimensions_of_bonding": 3, "is_polar": false, "nearest_neighbours_Å": {"Ta–O": 2.01, "Yb–O": 2.24, "Ra–O": 3.0}, "neighbours": {"Ra": "12 O at 3.00 Å [RaO₁₂ cuboctahedron]", "Yb": "6 O at 2.24 Å [YbO₆ octahedron]", "Ta": "6 O at 2.01 Å [TaO₆ octahedron]", "O": "1 Ta at 2.01 Å, 1 Yb at 2.24 Å and 4 Ra at 3.00 Å"}, "shortest_distances_of_other_pairs_Å": {"Ra–Yb": 3.67, "Ra–Ta": 3.67}, "lowest_mixture_of_other_formulas": [{"formula": "Ra4Ta2O9", "space_group": "P6_3/m", "share_of_atoms": 0.75, "formation_energy_eV_per_atom": -3.137, "structure_is_by_analogy": true}, {"formula": "Yb2O3", "space_group": "Ia-3", "share_of_atoms": 0.25, "formation_energy_eV_per_atom": -3.469, "structure_is_from": "the Materials Project"}], "energy_above_that_mixture_meV_per_atom": -90}, "notes_on_the_results": {"notes": ["The lowest orders that were compared lie within 1 meV per magnetic atom of each other, so in this method the crystal would order only below about 10 K, if at all, unless other pairs of spins couple more strongly.", "Through its 12 O, Ra shares faces with 6 Ra, 4 Yb and 4 Ta, and corners with 12 Ra. Through its 6 O, Yb shares faces with 8 Ra, and corners with 6 Ta. Through its 6 O, Ta shares faces with 8 Ra, and corners with 6 Yb.", "No other structure of this formula was found to lie lower.", "The relaxed crystal is itself among the listed phases, one built by analogy with a form of Ba₂YbTaO₆.", "The magnetic order is undecided, since the lowest states are too close to rank with confidence.", "The band gap is indirect, from Γ to L. Both edges of the gap belong to the minority spin. The least direct gap within one spin lies at a point near k = (0.26, 0.04, 0.04). Here k is in the reciprocal axes of the conventional cell."]}, "run_times": {"relaxation_and_ground_state": ["The learned potential PET-MAD, first guess at the structure, which DFT may not use (10 atoms): 9 s on 4 vCPUs (AMD EPYC).", "r²SCAN single point, 13 runs: from 13 s (10 atoms, 6×6×6 k-mesh, light settings) to 4.6 min (20 atoms, 108 k-points, spin-polarised, light settings) on 4 vCPUs (Intel Xeon), summing to 14 min.", "r²SCAN single point, 5 runs (20 atoms, spin-polarised): from 40 s (64 k-points, light settings) to 1.9 min (108 k-points, light settings) on 16 vCPUs, summing to 5.9 min.", "r²SCAN relaxation, 3 runs (spin-polarised): from 23 s (10 atoms, 6×6×6 k-mesh, 6 steps) to 1.7 min (20 atoms, 108 k-points, 6 steps) on 16 vCPUs, summing to 2.7 min.", "r²SCAN single point with band energies, 2 runs (10 atoms, 7×7×7 k-mesh, spin-polarised): 13 s (bands at 24 k-points) and 30 s (bands at 102 k-points) on 16 vCPUs.", "r²SCAN single point with band energies (10 atoms, 80 k-points, bands at 14 k-points, spin-polarised): 53 s on 4 vCPUs (Intel Xeon).", "r²SCAN+SOC single point with band energies, 2 runs (10 atoms, 80 k-points): 3.5 min (bands at 14 k-points) and 5.1 min (with a search for the band edges over many further k-points) on 16 vCPUs (Intel Xeon).", "Together these used 5.8 vCPU-hours."]}}